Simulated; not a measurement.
{"formula": "Cs3Sm2TbS6", "space_group": "C2/m", "property": "refractive index and optical absorption", "method": {"name": "r²SCAN+rVV10 by independent particles, moved to HSE06's gap, without excitons, local fields, phonons or spin–orbit coupling", "program": "our DFT code", "known_error": "We have no test with 4f electrons held in the core, and in our tests on 54 other crystals with direct gaps over 1.2 eV, it missed the refractive index measured below the gap by 3% on average."}, "notes": ["The 4f electrons of Sm and Tb are held in the core, so every transition from or to them is missing, and the real crystal can absorb light below these onsets.", "The onsets share the error of HSE06's gap. In our tests on six semiconductors with 4f electrons in the core, HSE06's gap was narrower than the measured one, mostly an edge of absorption, by 0.35 eV on average and by up to 0.6.", "Coordinates of k are in the reciprocal axes of the conventional cell.", "The remaining notes are on the crystal's structure and ground state.", "Sm and Tb are calculated as trivalent, with their 4f electrons held in the core, so those moments and levels are left out. Their PAW files are pslibrary's, regenerated with an added f projector that was set by agreement with VASP.", "Sm's empty 4f level may really lie below the conduction band, and narrow the gap.", "The gap in r²SCAN+rVV10 is usually too narrow, unless a real 4f level lies inside it."], "structure": {"cell": {"a": 7.139, "b": 12.366, "c": 8.384, "beta": 106.49}, "sites": [["Cs", "2a", 0, 0, 0], ["Cs", "4g", 0, 0.3326, 0], ["Sm", "4h", 0, 0.1666, 0.5], ["Tb", "2d", 0, 0.5, 0.5], ["S", "4i", 0.2328, 0, 0.6857], ["S", "8j", 0.2263, 0.3355, 0.6853]], "relaxed_in": "r²SCAN+rVV10", "starting_structure": "a calculated one from the Alexandria database"}, "values": {"refractive_index_at_long_wavelengths": 2.18, "electronic_permittivity": 4.76, "refractive_index_at_589_nm": 2.29, "refractive_index_at_589_nm_by_polarisation": {"perpendicular to the ab plane": 2.23, "along a": 2.32, "along b": 2.32}, "birefringence_at_long_wavelengths": 0.067, "birefringence_at_589_nm": 0.085, "abbe_number": 14, "onset_of_direct_absorption_at_1_per_μm_eV": 3.48, "onset_above_band_gap_eV": 0.49, "onset_of_direct_absorption_at_10_per_μm_eV": 3.64, "direct_absorption_at_589_nm_per_μm": 0, "efficiency_of_an_ideal_solar_cell_0.5_μm_thick_by_direct_absorption_percent": 1.2}, "ground_state": {"method": "r²SCAN+rVV10", "program": "our DFT code", "energy_above_hull_meV_per_atom": 4, "magnetic_order_without_4f_moments": "none"}, "notes_on_the_results": {"notes": ["Every transition is moved up by 0.62 eV, which makes the least direct gap 3.30 eV, as in HSE06. The band gap in HSE06 is 2.99 eV, and without phonons nothing is absorbed between the two.", "The transition across r²SCAN+rVV10's least direct gap, at a point near k = (0.5, 0.39, −0.5), is forbidden or nearly so: its Kane energy 2|p|²/m is under 0.01 eV. The first transition at that point whose mean Kane energy is 1 eV or more lies 0.25 eV higher.", "The polarisations' onsets lie close together: their spread, from where one reaches 1 per μm to where all do, is 0.04 eV.", "Up to 10 eV, the mean ε₂, smoothed by 0.1 eV, has peaks of 5.3 at 4.5 eV and 9.0 at 7.6 eV.", "Sunlight (AM1.5G) offers 1.9 mA/cm² above the band gap of 2.99 eV, of which a film 500 nm thick on a mirror, with no reflection at its front, absorbs 0.5 by direct transitions. With only the radiative loss of a perfect absorber with that gap, a film's efficiency would be 1.2%. With so indirect a gap a real film also absorbs with a phonon's help, as silicon does, and could be far more efficient."]}, "run_times": {"this_property": ["Our DFT code, HSE06 single point with band energies (12 atoms, 30 k-points, bands at 7 k-points): 4.0 min on 16 vCPUs (Intel Xeon).", "Our DFT code, r²SCAN+rVV10 single point with independent-particle optics (12 atoms, 48 k-points, 126 bands, k·p interpolation between the k-points): 2.1 min on 4 vCPUs (Intel Xeon).", "Our DFT code, r²SCAN+rVV10 single point with independent-particle optics (12 atoms, 48 k-points, 1 k-point for the optics, 42 empty bands): 54 s on 4 vCPUs (Intel Xeon).", "Together these used 76 vCPU-minutes."]}}